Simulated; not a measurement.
{"formula": "Li4TaNb3O12", "space_group": "R3", "property": "Seebeck coefficient against doping and temperature", "of": {"carriers": "holes"}, "method": {"name": "Boltzmann equation at a constant relaxation time, on HSE06's bands with spin–orbit coupling, as our own script fitted them to its levels and r²SCAN's", "program": "The DFT code and BoltzTraP2 26.3.1", "known_error": "In our only tests with gaps over 1 eV in r²SCAN, on three oxides and TiCoSb, whose gaps reach 2.2 eV, it fell short of all 14 measured coefficients, typically by a third. Our checks add no k-points between the lines that a note describes, so a value can occasionally be off by several times what they show, above all where many bands cross near an edge, as in a supercell."}, "notes": ["Each mass is that of one parabolic band with as many holes and the same conductivity or Seebeck coefficient.", "The values without an axis are for grains of all orientations side by side.", "While one sign of carrier conducts, the coefficient depends on how the relaxation time changes with energy, and not on its length. The second set of values has scattering in proportion to the density of states, which in doped crystals missed measurements by more, nearly always falling short, and sometimes had the wrong sign.", "Doping only moves the Fermi level in the static crystal's bands, which is crude at 10²¹ per cm³. Phonon drag and polarons are left out, and whether the crystal can be so doped or so heated isn't calculated.", "The remaining notes are on the crystal's structure and ground state.", "In a wide-gap oxide of Ti, V, Nb, Ta, Mo or W, the gap in r²SCAN is typically 0 to 15% below the measured edge of absorption, by our tests."], "caution": "Some of these results are doubtful; see the notes after them.", "structure": {"cell": {"a": 5.137, "c": 27.725}, "sites": [["Li", "3a", 0, 0, 0], ["Li", "3a", 0, 0, 0.248], ["Li", "3a", 0, 0, 0.4984], ["Li", "3a", 0, 0, 0.7486], ["Ta", "3a", 0, 0, 0.3573], ["Nb", "3a", 0, 0, 0.1076], ["Nb", "3a", 0, 0, 0.6077], ["Nb", "3a", 0, 0, 0.8577], ["O", "9b", 0.0099, 0.3783, 0.4732], ["O", "9b", 0.0105, 0.6318, 0.723], ["O", "9b", 0.0101, 0.6316, 0.2232], ["O", "9b", 0.0108, 0.3799, 0.9732]], "relaxed_in": "r²SCAN", "starting_structure": "an ordered model of a disordered alloy, made by putting other elements into a structure from the Materials Project or the Crystallography Open Database and relaxing it with the learned potential PET-OMat"}, "values": {"net_doping_per_cm3": [1e+18, 1e+19, 1e+20, 1e+21], "seebeck_coefficient_microvolt_per_K": {"300 K": [705, 507, 316, 161], "600 K": [837, 638, 441, 252], "900 K": [892, 694, 496, 300]}, "seebeck_coefficient_with_scattering_by_density_of_states_microvolt_per_K": {"300 K": [591, 394, 204, 52], "600 K": [730, 532, 335, 153], "900 K": [808, 610, 412, 222]}, "seebeck_coefficient_by_axis_microvolt_per_K": {"a": {"300 K": [695, 498, 305, 144], "600 K": [821, 623, 426, 237], "900 K": [879, 680, 482, 287]}, "c": {"300 K": [778, 581, 398, 251], "600 K": [896, 697, 499, 302], "900 K": [931, 732, 534, 336]}}, "conductivity_over_relaxation_time_1e18_per_ohm_m_s": {"300 K": [0.0082, 0.082, 0.79, 6.2], "600 K": [0.0048, 0.048, 0.48, 4.4], "900 K": [0.0037, 0.036, 0.36, 3.5]}, "conductivity_over_relaxation_time_by_axis_1e18_per_ohm_m_s": {"a": {"300 K": [0.011, 0.11, 1.0, 7.9], "600 K": [0.0057, 0.057, 0.56, 5.1], "900 K": [0.004, 0.04, 0.4, 3.8]}, "c": {"300 K": [0.0028, 0.028, 0.27, 2.9], "600 K": [0.003, 0.03, 0.3, 3.0], "900 K": [0.0029, 0.029, 0.29, 2.9]}}, "fermi_level_below_the_valence_band_top_eV": {"300 K": [-0.14, -0.08, -0.02, 0.06], "600 K": [-0.37, -0.25, -0.13, 0.0], "900 K": [-0.62, -0.44, -0.26, -0.08]}, "conductivity_mass_in_electron_masses": {"300 K": [3.4, 3.4, 3.6, 4.5], "600 K": [5.9, 5.9, 5.9, 6.4], "900 K": [7.7, 7.7, 7.8, 8.1]}, "seebeck_mass_in_electron_masses": {"300 K": [5.1, 5.2, 5.4, 6.8], "600 K": [7.1, 7.1, 7.2, 7.4], "900 K": [7.3, 7.3, 7.3, 7.3]}, "highest_power_factor_over_relaxation_time_1e10_W_per_m_K2_s": {"300 K": 16, "600 K": 28, "900 K": 32}, "doping_at_that_power_factor_per_cm3": {"300 K": 1e+21, "600 K": 1e+21, "900 K": 1e+21}, "seebeck_coefficient_at_that_power_factor_microvolt_per_K": {"300 K": 161, "600 K": 252, "900 K": 300}, "gap_of_these_bands_eV": 4.99}, "ground_state": {"method": "r²SCAN", "program": "dft", "energy_above_hull_meV_per_atom": 1, "magnetic_order": "none"}, "notes_on_the_results": {"notes": ["The bands are r²SCAN's, corrected by a fit to HSE06's own levels at 35 k-points. Near the edges the fit misses a point that is left out of it by about 3 meV, on average.", "The bands have a gap of 4.99 eV, against a gap of 3.96 eV in r²SCAN with spin–orbit coupling.", "Within 0.3 eV of their top, the valence bands have maxima at a point near k = (0, 0, 0.93) (2 valleys, with one spin), at the zone-boundary point k = (0, 0, 1.5) (one valley, shared by 3 bands of one spin, 0.02 eV lower), at the zone-boundary point k = (0, 0, 1.5) (one valley, 0.08 eV lower), at a point near k = (0.37, −0.24, 0.18) (one valley, with one spin, 0.09 eV lower) and further off at other points. Here k is in the reciprocal axes of the conventional cell. Valleys with a barrier of under 15 meV between them count as one. Where the coupling parts the spins, a valley that is named for a point may lie beside it. Where two bands cross, the interpolation can make the crossing look like a valley.", "The sums count the calculated bands' states within 1.2 eV of the band edges, with BoltzTraP2's limit on the Fermi function's argument (fd._FD_XMAX) set to 60. For the second set, our script finds the mean squared velocity at each energy in bins of 0.005 meV, on up to eight randomly shifted k-meshes.", "BoltzTraP2 interpolated the bands from 1,298 k-points that symmetry leaves distinct, and misses further points near the edges by about 1 meV. The crystal's lattice planes lie up to 9.2 Å apart, so each k-point near a band edge was put on a line of 16 across the zone, at right angles to those planes. As a check, the sums were repeated with lines of half as many, and with a Fourier series that is smoother from one line to the next, each time with other random shifts. That changes the given tables of Seebeck coefficients and conductivities by 3% or less, with a coefficient's size taken as at least 86 μV/K and at most 500.", "The highest power factor is sought among the dopings of 10¹⁷ to 10²¹ per cm³ that give the coefficient the carriers' own sign, and leave the Fermi level within 0.5 eV of the gap. At 300, 600 and 900 K it is still rising at one of those limits."]}, "run_times": {"this_property": ["r²SCAN+SOC single point with band energies, 17 runs (20 atoms, 49 k-points): from 11 s (bands at 5 k-points) to 9.4 min (bands at 96 k-points) on 16 vCPUs, summing to 36 min.", "Gaussian-process model of a hybrid's correction to the bands, 3 runs: 3 s each on 4 vCPUs (AMD EPYC), summing to 9 s.", "HSE06+SOC single point with band energies, 2 runs (20 atoms, 25 k-points, light settings): 3.3 min (bands at 12 k-points) and 3.9 min (bands at 18 k-points) on 16 vCPUs (AMD EPYC).", "BoltzTraP2, band interpolation and Boltzmann transport, 3 runs (20 atoms, 40 bands): from 74 s (650 irreducible k-points) to 82 s (1,298 irreducible k-points) on 4 vCPUs (AMD EPYC), summing to 3.9 min.", "BoltzTraP2, band interpolation and search for valleys (20 atoms, 40 bands, 247 irreducible k-points): 6 s on 4 vCPUs (AMD EPYC).", "Together these used 12 vCPU-hours."]}}